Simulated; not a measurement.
{"formula": "ScMgRh4Al2", "space_group": "P4/mmm", "property": "relaxed structure and formation energy", "method": {"name": "r²SCAN", "program": "dft", "known_error": "On alloys and other crystals with few anions or none in our tests, it missed measured formation enthalpies by 0.05 eV per atom and volumes by 1.5% on average. Its competing phases and elements may have used one too. Put on one zero, their energies agreed within 0.13 meV per atom in nine of ten, but about one magnetic run in fifty ended in another state."}, "notes": ["A learned potential took the relaxation's first steps, and DFT finished it. No distortion of lower symmetry was looked for, except any that an order of spins or orbitals brings, so the crystal may be unstable against one.", "The hull is built from a list of measured and predicted phases of these elements, in the same method. Most of those were relaxed by a learned potential and then loosely by DFT, which in a few left the potential's cell as it was.", "In our tests the cohesive energies of 22 transition metals missed by 0.4 eV per atom on average, and a compound carries its elements' errors in proportion.", "The states at the Fermi level are averaged over about 0.1 eV.", "A label such as Al1 counts that element's sites, in the structure's order.", "Our list of phases has no other structure of this formula, so none was compared."], "values": {"formation_energy_eV_per_atom": -1.039, "energy_above_hull_meV_per_atom": 0, "cohesive_energy_eV_per_atom": 5.37, "band_gap_eV": 0.0, "states_at_fermi_level_per_eV_per_atom": 0.21, "unenhanced_sommerfeld_coefficient_mJ_per_K2_per_mol_of_atoms": 0.49, "density_g_per_cm3": 7.77, "volume_Å3_per_atom": 14.28, "magnetic_order": "none", "dimensions_of_bonding": 3, "is_polar": false, "nearest_neighbours_Å": {"Mg–Rh": 2.63, "Rh–Al": 2.63, "Sc–Rh": 2.66}, "neighbours": {"Sc": "8 Rh at 2.66 Å and 6 Al at 3.06 Å", "Mg": "8 Rh at 2.63 Å and 6 Al at 3.06 Å", "Rh": "2 Mg at 2.63 Å, 4 Al (2 at 2.63 and 2 at 2.66 Å), 2 Sc at 2.66 Å and 6 Rh (1 at 3.01, 4 at 3.06 and 1 at 3.10 Å)", "Al1": "8 Rh at 2.63 Å, 4 Mg at 3.06 Å and 2 Sc at 3.06 Å", "Al2": "8 Rh at 2.66 Å, 4 Sc at 3.06 Å and 2 Mg at 3.06 Å"}, "lowest_mixture_of_other_formulas": [{"formula": "MgRh4Al3", "space_group": "P4/mmm", "share_of_atoms": 0.6, "formation_energy_eV_per_atom": -1.063, "structure_is_from": "Alexandria"}, {"formula": "Sc2MgRh3", "space_group": "P-3m1", "share_of_atoms": 0.3, "formation_energy_eV_per_atom": -0.94, "structure_is_by_analogy": true}, {"formula": "ScRh2Al", "space_group": "Fm-3m", "share_of_atoms": 0.1, "formation_energy_eV_per_atom": -1.161, "structure_is_from": "the Materials Project"}], "energy_above_that_mixture_meV_per_atom": -3}, "structure": {"cell": {"a": 4.322, "c": 6.117}, "sites": [["Sc", "1a", 0, 0, 0], ["Mg", "1d", 0.5, 0.5, 0.5], ["Rh", "4i", 0, 0.5, 0.2537], ["Al", "1b", 0, 0, 0.5], ["Al", "1c", 0.5, 0.5, 0]], "relaxed_in": "r²SCAN", "before_relaxation": {"source": "a calculated one from the Open Quantum Materials Database", "space_group": "P4/mmm", "cell": {"a": 4.354, "c": 6.178}, "sites": [["Sc", "1a", 0, 0, 0], ["Mg", "1d", 0.5, 0.5, 0.5], ["Rh", "4i", 0, 0.5, 0.2543], ["Al", "1b", 0, 0, 0.5], ["Al", "1c", 0.5, 0.5, 0]]}}, "notes_on_the_results": {"notes": ["The formation energy is relative to hcp Sc (ferromagnetic in r²SCAN, unlike the real metal; the moments lower it by about 40 meV per atom), hcp Mg, fcc Rh and fcc Al.", "No lower state came from starting with parallel spins."]}, "run_times": {"relaxation_and_ground_state": ["The learned potential PET-MAD, first guess at the structure, which DFT may not use (8 atoms): 10 s on 4 vCPUs (AMD EPYC).", "r²SCAN single point, 5 runs (8 atoms): from 6 s (256 k-points, light settings) to 11 s (768 k-points) on 4 vCPUs (AMD EPYC), summing to 44 s.", "r²SCAN relaxation (8 atoms, 360 k-points, 5 steps): 15 s on 4 vCPUs (AMD EPYC).", "r²SCAN single point with band energies (8 atoms, 392 k-points, bands at 193 k-points): 12 s on 4 vCPUs (AMD EPYC).", "Together these used 5.4 vCPU-minutes."]}}